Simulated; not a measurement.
{"formula": "CaAlO(BO3)", "space_group": "Ccc2", "property": "point defect", "of": {"defect": "B vacancy"}, "method": {"name": "r²SCAN supercell at one k-point, searched from several starting structures in PBEsol, corrected for its size, and set against HSE06's band edges", "program": "VASP 6.6.1, with our DFT code for the band edges and the permittivity, and pydefect 0.10.1 for the correction", "known_error": "This sort of defect wasn't checked systematically, but donors' levels deeper than 0.1 eV were 0.4 eV from measured ones on average, and anion vacancies' 0.6 eV; formation energies were 0.5 eV off for Schottky and Frenkel pairs, nearly all in halides, and a like calculation of neutral oxygen vacancies was 0.8 eV off."}, "notes": ["Charges from +3 to −3 were calculated, in a supercell of 84 atoms whose images lie 10.1 Å apart. There, at one mean-value k-point, away from Γ, VASP relaxed 48 defect structures with PBEsol, and then, with r²SCAN, the best at each charge that the defect held. A relaxation stops, often at its first step in the second functional, once it is predicted to gain under 4 meV more in the first or 8 meV in the second, and that gain is counted. One that runs out of steps may have up to 50 meV left. The size correction (after Kumagai and Oba) uses a static permittivity of 5.4 to 8.5 by axis.", "Only the nearest neighbours are listed, so longer bonds may be left out.", "The remaining notes are on the crystal's structure and ground state.", "The gap in r²SCAN is typically 20 to 30% too narrow, by our tests."], "caution": "Some of these results are doubtful; see the notes after them.", "values": {"stable_charges": null, "transition_levels": null, "formation_energy_with_fermi_level_at_valence_band_top_eV": null, "formation_energy_with_fermi_level_in_mid_gap_eV": null}, "structure": {"cell": {"a": 8.259, "b": 15.232, "c": 5.751}, "sites": [["Ca", "8d", 0.1426, 0.093, 0], ["Al", "8d", 0.0136, 0.294, 0.2713], ["B", "8d", 0.2368, 0.39, 0.5342], ["O", "8d", 0.0316, 0.2332, 0.018], ["O", "8d", 0.131, 0.0579, 0.5632], ["O", "8d", 0.1511, 0.3671, 0.7316], ["O", "8d", 0.1881, 0.3611, 0.3169]], "relaxed_in": "r²SCAN", "starting_structure": "a measured one from the Crystallography Open Database"}, "ground_state": {"method": "r²SCAN", "program": "our DFT code", "energy_above_hull_meV_per_atom": 10, "magnetic_order": "none"}, "notes_on_the_results": {"notes": ["The band edges are HSE06's, by our DFT code, 6.6 eV apart. Aligned by the mean electrostatic potential, HSE06's valence-band top lies 0.84 eV below r²SCAN's, and its conduction-band bottom 0.30 eV above r²SCAN's, whose gap is 5.45 eV with the supercell's settings. Unless it is said below, a deep level stays put while those edges move, so its depth changes by that edge's shift.", "The defect's levels aren't settled, since at a charge of +1 a run didn't finish or didn't settle.", "The study goes on without counting those runs of the defect, so none of the numbers below is settled. As the Fermi level rises through the gap, the defect's charge goes from +2 to +1, then −1, then −2, then −3. (+2/+1) lies 1.33 eV above the valence-band top and 5.26 eV below the conduction-band bottom. (+1/−1) lies 3.14 eV above the valence-band top and 3.45 eV below the conduction-band bottom. It takes more than one electron at once, but there the charge 0 lies 0.03 eV higher, so near that a negative U isn't shown. (−1/−2) lies 3.72 eV above the valence-band top and 2.86 eV below the conduction-band bottom. (−2/−3) lies 4.67 eV above the valence-band top and 1.92 eV below the conduction-band bottom.", "At a charge of −3, one O atom nearby moves 1.3 Å away from the site, and then has 2 Al at 1.72 to 1.93 Å and 1 Ca at 2.21 Å. At a charge of −2, with one unpaired electron and 73% of the atoms' spin on one O, one O atom nearby moves 1.3 Å away from the site, and then has 2 Al at 1.72 to 1.94 Å and 1 Ca at 2.17 Å. At a charge of −1, one O atom nearby moves 1.3 Å away from the site, and then has 2 Al at 1.72 to 2.00 Å and 1 Ca at 2.17 Å, while one other O atom moves 0.7 Å, and two O have formed a bond of 1.49 Å. At a charge of +1, one O atom nearby moves 1.3 Å, into the empty site, and then has 2 O at 1.43 to 1.48 Å. At a charge of +2, with one unpaired electron and 97% of the atoms' spin on three O, one Al atom nearby moves 1.1 Å away from the site, and then has 4 O at 1.71 to 1.87 Å, and 3 atoms have between them formed 2 O–O bonds of 1.32 to 1.39 Å.", "Formation energy, not settled: 4.97 eV with the Fermi level in mid-gap (0.67 eV at the valence-band top and −3.11 eV at the conduction-band bottom), under the conditions of growth that favour the defect most, with a chemical potential, counted from the element at 0 K, of −5.13 eV for B, in equilibrium with O₂ gas at 1000 K and 1 bar, solid Ca₂B₂O₅ from the Materials Project and solid Ca₃(BO₃)₂ from the Materials Project. Under the conditions that favour it least, it costs 4.99 eV more. Where the energy is below zero, the defect would form until it had moved the Fermi level. These energies put the crystal 10 meV per atom above its competing phases of other formulas, which is within the functional's error, so it is taken as level with them, which narrows the chemical potentials' range or fixes them.", "At a charge of +1 the defect can capture an electron from the conduction-band bottom, which frees 3.42 eV. Its luminescence isn't settled, since its levels aren't, so these numbers are only for information. The atoms then rearrange, by 12.3 amu^½ Å in mass-weighted distance, and give 3.30 eV to phonons, so the emission peaks at 0.11 eV. Of that relaxation, 0.39 eV is the correction for the cell's size, mostly for the ions' polarisation beyond it. The motion and its forces are only those within the cell. An atom moves by 1.5 Å or more, so that distance is too long if a like site lies nearer. By the forces that set off that motion, the phonons' mean energy is 46 meV, and so the Huang–Rhys factor is 72. That makes the band 0.92 eV wide at half its height in the cold, and 1.09 eV at 300 K. The two states' parabolas cross 0.00 eV up, which is the classical barrier to capture without light. Any error in HSE06's gap passes into these energies. This capture is at the level (+1/0), 3.17 eV above the valence-band top and 3.42 eV below the conduction-band bottom. That isn't among the levels above, since the state at a charge of 0 misses being stable by 0.03 eV where it comes nearest. In that state, with one unpaired electron and 87% of the atoms' spin on two O, one O atom nearby moves 1.5 Å, into the empty site, and then has 1 O at 1.41 Å.", "At a charge of +1 at least one starting structure didn't settle, or rearranged the whole cell, and is left out. At a charge of −1 or above, the vacancy's holes can bond the anions around it in many ways. So further starting structures brought those anions together, or moved one towards the empty site. The most promising new structures, if any, were also relaxed in r²SCAN, and count where it finds them clearly lower. A still lower one isn't ruled out."]}, "run_times": {"this_property": ["Our DFT code, r²SCAN single point (28 atoms, 24 k-points): 9 s on 4 vCPUs (AMD EPYC).", "Our DFT code, HSE06 single point (28 atoms, 24 k-points): 47 s on 16 vCPUs (AMD EPYC).", "Our DFT code, r²SCAN single point with band energies (28 atoms, 48 k-points, bands at 4 k-points): 24 s on 4 vCPUs (AMD EPYC).", "Our DFT code, r²SCAN DFPT Γ-point phonons, permittivity and Born charges with their ground state (28 atoms, 24 k-points, further k-points of its own for the field's response): 74 s on 16 vCPUs (AMD EPYC).", "pydefect, finite-size charge corrections, 50 runs: 2 to 4 s each on 4 vCPUs, summing to 1.9 min.", "Its runs, timed or not, include those on the perfect crystal, and any on an element, but not those behind its hull of competing phases."]}}